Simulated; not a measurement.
{"series": "A free film of a compound in the phase rutile (P4₂/mnm) with (110) faces, 4 layers of cations thick, at -2% biaxial strain, bare", "what_changes": "the compound", "about": "These values are gathered from the members' own records, and the series may have further members that aren't given here. A pair of members is compared in the methods that have both. The methods disagree on it if two put it in opposite orders, each by more than any stated margin, and it's otherwise too close to tell if one is within that margin. Signs are counted likewise. A percentage is null where the mean size is within the margin. Agreement between methods doesn't show that they're right.", "quantities": [{"quantity": "the mean surface energy of its two faces, in J/m²", "methods_and_checks": ["Single points, in VASP unless another code is named, on r²SCAN+rVV10 structures that the learned potential PET-MAD searched, at 0 K with static nuclei. One-shot HSE06 is HSE06's energy and levels on r²SCAN+rVV10's orbitals, without self-consistency. r²SCAN+rVV10's bare surface energies, as means over Wulff shapes, against 17 measured on oxides, nearly all by calorimetry on powders: 28% off on average (our mark is 25%), and 7 are too large in size; the changes between them are 79% off (mark 50%), and 37 of 49 go the right way. This missed our marks. The measurements disagree too: monoclinic ZrO2 has 3.45 J/m² by its heat of solution (Radha et al., 2009), and 1.93 by that of adsorbing water (Drazin and Castro, 2015). r²SCAN+rVV10's shifts of the outer atoms, against 18 from diffraction on TiO2, Al2O3, MgO and ZnO: 64% off on average (our mark is 40%), and 12 are too large in size; 16 of 18 have the right sign. This missed our marks. A search with twice the effort, from another seed, found a lower form, by over 0.02 J/m², in 0 of 40 bare films that keep their phase. The largest gain was 0.00 J/m², or 0% of their mean surface energy. The records give the forms so found, but a film with no such start may have missed as much."], "members": [{"member": "TiO2", "r²SCAN+rVV10": 0.757, "r²SCAN": 0.505, "PBEsol": 0.438, "LDA": 0.718, "one-shot HSE06": 0.378, "HSE06": 0.393}, {"member": "SnO2", "r²SCAN+rVV10": 1.503, "r²SCAN": 1.284, "PBEsol": 1.097, "LDA": 1.338, "one-shot HSE06": 1.203}, {"member": "GeO2", "r²SCAN+rVV10": 1.397, "r²SCAN": 1.118, "PBEsol": 0.955, "LDA": 1.249, "one-shot HSE06": 0.981}], "agreement": {"margin": 0.02, "all methods": {"on_each_member's_sign": {"agree": 3, "disagree": 0}, "on_each_pair's_order": {"agree": 3, "disagree": 0}}, "r²SCAN against r²SCAN+rVV10": {"on_each_member's_sign": {"agree": 3, "disagree": 0}, "on_each_pair's_order": {"agree": 3, "disagree": 0}, "mean_difference": -0.25, "mean_absolute_difference_as_percent_of_the_mean_size": 20.5, "mean_absolute_difference_in_changes_between_members_as_percent_of_their_mean_size": 8.0}, "PBEsol against r²SCAN+rVV10": {"on_each_member's_sign": {"agree": 3, "disagree": 0}, "on_each_pair's_order": {"agree": 3, "disagree": 0}, "mean_difference": -0.389, "mean_absolute_difference_as_percent_of_the_mean_size": 31.9, "mean_absolute_difference_in_changes_between_members_as_percent_of_their_mean_size": 16.5}, "LDA against r²SCAN+rVV10": {"on_each_member's_sign": {"agree": 3, "disagree": 0}, "on_each_pair's_order": {"agree": 3, "disagree": 0}, "mean_difference": -0.117, "mean_absolute_difference_as_percent_of_the_mean_size": 9.6, "mean_absolute_difference_in_changes_between_members_as_percent_of_their_mean_size": 16.9}, "one-shot HSE06 against r²SCAN+rVV10": {"on_each_member's_sign": {"agree": 3, "disagree": 0}, "on_each_pair's_order": {"agree": 3, "disagree": 0}, "mean_difference": -0.365, "mean_absolute_difference_as_percent_of_the_mean_size": 29.9, "mean_absolute_difference_in_changes_between_members_as_percent_of_their_mean_size": 15.5}}}, {"quantity": "the film's energy over the compound's usual crystal, in meV per cation", "methods_and_checks": ["Single points, in VASP unless another code is named, on r²SCAN+rVV10 structures that the learned potential PET-MAD searched, at 0 K with static nuclei. One-shot HSE06 is HSE06's energy and levels on r²SCAN+rVV10's orbitals, without self-consistency. r²SCAN+rVV10's bare surface energies, as means over Wulff shapes, against 17 measured on oxides, nearly all by calorimetry on powders: 28% off on average (our mark is 25%), and 7 are too large in size; the changes between them are 79% off (mark 50%), and 37 of 49 go the right way. This missed our marks. The measurements disagree too: monoclinic ZrO2 has 3.45 J/m² by its heat of solution (Radha et al., 2009), and 1.93 by that of adsorbing water (Drazin and Castro, 2015). r²SCAN+rVV10's shifts of the outer atoms, against 18 from diffraction on TiO2, Al2O3, MgO and ZnO: 64% off on average (our mark is 40%), and 12 are too large in size; 16 of 18 have the right sign. This missed our marks. A search with twice the effort, from another seed, found a lower form, by over 0.02 J/m², in 0 of 40 bare films that keep their phase. The largest gain was 0.00 J/m², or 0% of their mean surface energy. The records give the forms so found, but a film with no such start may have missed as much."], "members": [{"member": "TiO2", "r²SCAN+rVV10": 268.2, "r²SCAN": 204.8, "PBEsol": 169.4, "LDA": 210.7, "one-shot HSE06": 150.5, "HSE06": 155.8}, {"member": "SnO2", "r²SCAN+rVV10": 537.7, "r²SCAN": 476.4, "PBEsol": 422.9, "LDA": 462.4, "one-shot HSE06": 433.1}, {"member": "GeO2", "r²SCAN+rVV10": 427.2, "r²SCAN": 361.7, "PBEsol": 324.6, "LDA": 365.7, "one-shot HSE06": 306.1}], "agreement": {"margin": 3.0, "all methods": {"on_each_member's_sign": {"agree": 3, "disagree": 0}, "on_each_pair's_order": {"agree": 3, "disagree": 0}}, "r²SCAN against r²SCAN+rVV10": {"on_each_member's_sign": {"agree": 3, "disagree": 0}, "on_each_pair's_order": {"agree": 3, "disagree": 0}, "mean_difference": -63.4, "mean_absolute_difference_as_percent_of_the_mean_size": 15.4, "mean_absolute_difference_in_changes_between_members_as_percent_of_their_mean_size": 1.6}, "PBEsol against r²SCAN+rVV10": {"on_each_member's_sign": {"agree": 3, "disagree": 0}, "on_each_pair's_order": {"agree": 3, "disagree": 0}, "mean_difference": -105.0, "mean_absolute_difference_as_percent_of_the_mean_size": 25.6, "mean_absolute_difference_in_changes_between_members_as_percent_of_their_mean_size": 5.9}, "LDA against r²SCAN+rVV10": {"on_each_member's_sign": {"agree": 3, "disagree": 0}, "on_each_pair's_order": {"agree": 3, "disagree": 0}, "mean_difference": -64.8, "mean_absolute_difference_as_percent_of_the_mean_size": 15.8, "mean_absolute_difference_in_changes_between_members_as_percent_of_their_mean_size": 6.6}, "one-shot HSE06 against r²SCAN+rVV10": {"on_each_member's_sign": {"agree": 3, "disagree": 0}, "on_each_pair's_order": {"agree": 3, "disagree": 0}, "mean_difference": -114.0, "mean_absolute_difference_as_percent_of_the_mean_size": 27.8, "mean_absolute_difference_in_changes_between_members_as_percent_of_their_mean_size": 6.1}}}, {"quantity": "the film's gap, in eV", "methods_and_checks": ["Single points, in VASP unless another code is named, on r²SCAN+rVV10 structures that the learned potential PET-MAD searched, at 0 K with static nuclei. One-shot HSE06 is HSE06's energy and levels on r²SCAN+rVV10's orbitals, without self-consistency. The crystals' ionisation energies in HSE06, one-shot or self-consistent, against 9 from photoemission on oxides and GaN: 7% off on average (our mark is 10%), and 3 are too large in size; the changes between them are 71% off (mark 50%), and 24 of 27 go the right way. This missed our marks. A search with twice the effort, from another seed, found a lower form, by over 0.02 J/m², in 0 of 40 bare films that keep their phase. The largest gain was 0.00 J/m², or 0% of their mean surface energy. The records give the forms so found, but a film with no such start may have missed as much. One-shot gaps are wider than self-consistent ones by 10% in TiO2, 32% in CeO2, and within 5% of them in our other compounds that had both."], "members": [{"member": "TiO2", "r²SCAN+rVV10": 2.54, "one-shot HSE06": 4.15, "HSE06": 3.74}, {"member": "SnO2", "r²SCAN+rVV10": 1.65, "one-shot HSE06": 2.72}, {"member": "GeO2", "r²SCAN+rVV10": 2.58, "one-shot HSE06": 3.81}], "agreement": {"margin": 0.05, "all methods": {"on_each_member's_sign": {"agree": 3, "disagree": 0}, "on_each_pair's_order": {"agree": 2, "disagree": 0, "too_close_to_tell": 1}}, "one-shot HSE06 against r²SCAN+rVV10": {"on_each_member's_sign": {"agree": 3, "disagree": 0}, "on_each_pair's_order": {"agree": 2, "disagree": 0, "too_close_to_tell": 1}, "mean_difference": 1.3, "mean_absolute_difference_as_percent_of_the_mean_size": 57.8, "mean_absolute_difference_in_changes_between_members_as_percent_of_their_mean_size": 58.1}}}, {"quantity": "the crystal's ionisation energy through the film's faces, as their mean, in eV", "methods_and_checks": ["Single points, in VASP unless another code is named, on r²SCAN+rVV10 structures that the learned potential PET-MAD searched, at 0 K with static nuclei. One-shot HSE06 is HSE06's energy and levels on r²SCAN+rVV10's orbitals, without self-consistency. The crystals' ionisation energies in HSE06, one-shot or self-consistent, against 9 from photoemission on oxides and GaN: 7% off on average (our mark is 10%), and 3 are too large in size; the changes between them are 71% off (mark 50%), and 24 of 27 go the right way. This missed our marks. A search with twice the effort, from another seed, found a lower form, by over 0.02 J/m², in 0 of 40 bare films that keep their phase. The largest gain was 0.00 J/m², or 0% of their mean surface energy. The records give the forms so found, but a film with no such start may have missed as much. One-shot gaps are wider than self-consistent ones by 10% in TiO2, 32% in CeO2, and within 5% of them in our other compounds that had both."], "members": [{"member": "TiO2", "r²SCAN+rVV10": 7.65, "one-shot HSE06": 8.33, "HSE06": 8.41}, {"member": "SnO2", "r²SCAN+rVV10": 8.67, "one-shot HSE06": 9.53}, {"member": "GeO2", "r²SCAN+rVV10": 8.78, "one-shot HSE06": 9.67}], "agreement": {"margin": 0.05, "all methods": {"on_each_member's_sign": {"agree": 3, "disagree": 0}, "on_each_pair's_order": {"agree": 3, "disagree": 0}}, "one-shot HSE06 against r²SCAN+rVV10": {"on_each_member's_sign": {"agree": 3, "disagree": 0}, "on_each_pair's_order": {"agree": 3, "disagree": 0}, "mean_difference": 0.81, "mean_absolute_difference_as_percent_of_the_mean_size": 9.7, "mean_absolute_difference_in_changes_between_members_as_percent_of_their_mean_size": 18.6}}}, {"quantity": "the mean surface stress, in N/m", "methods_and_checks": ["Single points, in VASP unless another code is named, on r²SCAN+rVV10 structures that the learned potential PET-MAD searched, at 0 K with static nuclei. One-shot HSE06 is HSE06's energy and levels on r²SCAN+rVV10's orbitals, without self-consistency. It hasn't been checked against measurements. A search with twice the effort, from another seed, found a lower form, by over 0.02 J/m², in 0 of 40 bare films that keep their phase. The largest gain was 0.00 J/m², or 0% of their mean surface energy. The records give the forms so found, but a film with no such start may have missed as much."], "members": [{"member": "TiO2", "r²SCAN+rVV10": 3.61}, {"member": "SnO2", "r²SCAN+rVV10": 3.2}, {"member": "GeO2", "r²SCAN+rVV10": 2.44}]}]}